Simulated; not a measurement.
{"formula": "C11H14O4", "space_group": "P2_1", "property": "band gap under pressure", "method": {"name": "r²SCAN+rVV10, from cells of slightly less and more volume with the shape and atoms relaxed, at 0 K", "program": "dft", "known_error": "In our tests of r²SCAN on nine mostly stiff crystals without moments, the gap's dE/d ln V was on average 1.0 eV from the measured one and its dE/dP 7 meV per GPa, though a soft crystal's error per GPa can be many times that."}, "notes": ["Its molecules, chains or layers are only weakly bound to one another, so the modulus, and any slope per GPa, is rough.", "The remaining notes are on the crystal's structure and ground state.", "In a crystal of molecules, the gap in r²SCAN+rVV10 was typically 35 to 45% narrower than by G₀W₀ in our tests."], "caution": "Some of these results are doubtful; see the notes after them.", "values": {"gap_slope_with_pressure_meV_per_GPa": -45.7, "gap_slope_with_log_volume_eV": 0.78, "least_direct_gap_slope_with_log_volume_eV": 0.62, "hydrostatic_bulk_modulus_GPa": 17.1}, "structure": {"cell": {"a": 6.65, "b": 6.616, "c": 10.851, "beta": 99.56}, "sites": [["C", "2a", 0.0271, 0, 0.1777], ["C", "2a", 0.101, 0.1534, 0.0919], ["C", "2a", 0.1076, 0.5698, 0.3565], ["C", "2a", 0.1134, 0.6876, 0.4633], ["C", "2a", 0.2636, 0.4536, 0.1719], ["C", "2a", 0.2673, 0.5777, 0.2882], ["C", "2a", 0.2793, 0.813, 0.5031], ["C", "2a", 0.3268, 0.1352, 0.0827], ["C", "2a", 0.4225, 0.2841, 0.184], ["C", "2a", 0.4327, 0.7056, 0.3277], ["C", "2a", 0.4394, 0.8214, 0.4351], ["H", "2a", -0.022, 0.4737, 0.3237], ["H", "2a", -0.0126, 0.6813, 0.5153], ["H", "2a", 0.0107, 0.1377, -0.0012], ["H", "2a", 0.0645, 0.8484, 0.1488], ["H", "2a", 0.1027, 0.0221, 0.2743], ["H", "2a", 0.254, 0.4083, 0.8803], ["H", "2a", 0.2855, 0.9037, 0.5868], ["H", "2a", 0.2939, 0.5536, 0.0955], ["H", "2a", 0.2921, 0.746, 0.8297], ["H", "2a", 0.3626, 0.0772, 0.9113], ["H", "2a", 0.3838, -0.019, 0.1005], ["H", "2a", 0.4298, 0.2095, 0.2752], ["H", "2a", 0.4309, 0.4189, 0.5345], ["H", "2a", 0.4426, 0.2148, 0.7251], ["O", "2a", 0.072, 0.3555, 0.1365], ["O", "2a", 0.1875, 0.5152, 0.825], ["O", "2a", 0.3658, 0.1997, 0.9637], ["O", "2a", 0.3855, 0.8624, 0.8289]], "relaxed_in": "r²SCAN+rVV10", "starting_structure": "a measured one from the Crystallography Open Database"}, "ground_state": {"method": "r²SCAN+rVV10", "program": "dft", "energy_above_hull_meV_per_atom": 192, "band_gap_eV": 4.46, "magnetic_order": "none"}, "notes_on_the_results": {"notes": ["With 2% less and more volume (steps of 0.02 in ln V), and the shape and atoms relaxed, the pressure changes by +0.37 and −0.31 GPa, which is a bulk modulus of 17.1 GPa. Each 1% of volume changes a by 0.36%, b by 0.16% and c by 0.48%, and the angles too.", "The r²SCAN+rVV10 gap changes by −16 meV when squeezed and by +16 meV when stretched, so dE/d ln V is 0.78 eV and dE/dP is −45.7 meV per GPa.", "The least direct gap changes by −13 meV when squeezed and by +12 meV when stretched, so its dE/d ln V is 0.62 eV and its dE/dP is −36.6 meV per GPa.", "A slope of under 1 eV in the volume is within the method's error, so even its sign is unsure.", "The remaining notes are on the crystal's structure and ground state.", "Its volume ends 5% smaller than in the measured structure from which it began. The calculation leaves out thermal and zero-point expansion."]}, "run_times": {"this_property": ["r²SCAN+rVV10 relaxation in a fixed cell, 7 runs (58 atoms, 90 k-points): from 50 s (1 step) to 3.7 min (9 steps) on 16 vCPUs (Intel Xeon), summing to 15 min.", "r²SCAN+rVV10 single point with band energies, 3 runs (58 atoms, 24 k-points, bands at 38 k-points): 31 to 42 s each on 16 vCPUs (Intel Xeon), summing to 1.8 min.", "Together these used 4.5 vCPU-hours."]}}